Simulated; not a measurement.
{"material": "VNi₂ on BeTe(001)", "family": "metallic compounds on III–V and II–VI semiconductors", "design": {"semiconductor": "BeTe", "face": "(001)", "contact": "VNi2"}, "name": "VNi₂ on BeTe(001)", "semiconductor": "BeTe", "semiconductor_face": "(001)", "contact": "VNi2", "contact_structure": "relaxed from COD 1523674", "contact_space_group": "Immm", "spin": "none, so any magnetic order is left out", "terminating_element": null, "segregated_element": null, "method": "Periodic cells of alternating semiconductor and contact, each with two interfaces and its own orientation of the contact, which takes the strain. The learned potential PET-MAD chose each cell's endings and arrangement. Our DFT code then relaxed all but the semiconductor's middle in r²SCAN (PAW, 480 eV). A barrier joins r²SCAN's Fermi level to the bulk's HSE06 band edges through the electrostatic potential in that middle, with spin–orbit coupling in the valence edge. It and the interface energy are means of the cell's two interfaces. The interface energy is against the bulk semiconductor and the strained contact, whose strain energy is the learned potential's, at the chemical potentials given, which are in the middle of any range that is left free, and against the pure element for any added atoms. That with no reservoir has each cell at the potentials that favour it least, of those that the two crystals allow. A relaxation has settled once its forces are under 0.12 eV/Å and the next step promises under 0.03 eV, or once they are under 0.35 eV/Å and two steps have gained under 0.03 eV.", "check_against_measurements": {"summary": "This method failed its comparison with measurements on such contacts. Against 47 published barriers of cleanly laid contacts on III–V crystals, nearly all pure metals and two on an antimony-covered face, it was 0.30 eV off (root mean square), and 0.19 eV too low on average. The difference between two contacts on one crystal was 0.22 eV off, which is worse than the 0.17 eV of predicting none, though the difference between two semiconductors under one metal did beat that. These compounds, the ordered alloys and interface energies are unchecked. So these values are this method's, and aren't known to be a real contact's.", "properties": {}}, "notes": ["every interface is clean and at 0 K; the search lets the outer 3 to 4 Å of each crystal mix, which for a reactive metal can take up most or all of the contact, as that may be only 11 Å thick", "the search is short and can miss the lowest arrangement, and the barriers have no image lowering or band bending", "the k-mesh is shifted to leave out the zone's centre, so states at a band's very edge aren't sampled; a negative barrier means that the Fermi level lies in the band, and its size is rough", "VASP supplied the band edges' small steps from the k-mesh to the true extrema, and the spin–orbit shift", "the comparison with measurements above has no II–VI crystal; in a separate one, electron barriers on ZnS, ZnTe and CdTe were nearly 0.4 eV too low"], "caution": "Some of these results are doubtful; see the notes after them.", "electron_barrier_eV": 2.29, "hole_barrier_eV": 0.12, "hse06_band_gap_eV": 2.41, "interface_energy_J_per_m2": 1.61, "interface_energy_with_no_reservoir_J_per_m2": 1.94, "values_are": "means over the cells", "cells_without_a_result": 0, "barrier_standard_error_eV": 0.09, "barrier_standard_error_is": "from the difference between a cell's two interfaces", "chemical_potentials_against_the_elements_eV": {"Be": -0.47, "Te": -0.47, "V": -0.34, "Ni": -0.17}, "cells": [{"contact_face": "(101)", "contact_strains_percent": [0.8, -2.9], "area_angstrom2": 96.1, "formula": "Be46Ni82Te54V35", "electron_barrier_eV": 2.3, "hole_barrier_eV": 0.1, "interface_energy_J_per_m2": 1.42, "rough_electron_barriers_at_the_semiconductors_upper_and_lower_faces_from_the_field_in_its_middle_eV": [2.46, 2.15], "k_mesh": [4, 2, 1], "largest_force_eV_per_angstrom": 0.058, "relaxation_settled": true, "thickest_mixed_layer_angstrom": 0.2, "contact_atoms": 117, "contact_atoms_over_3.6_angstrom_from_the_semiconductors": 76, "structure_from_the_learned_potential": {"lattice_angstrom": [[-8.005, 0.0, 0.0], [-4.002, -12.007, 0.0], [1.307, -2.656, 37.944]], "species": ["Ni", "Ni", "Ni", "Ni", "Ni", "Ni", "Ni", "Ni", "Ni", "Ni", "Ni", "Ni", "Ni", "Ni", "V", "V", "V", "V", "V", "V", "V", "Ni", "Ni", "Ni", "Ni", "Ni", "Ni", "Ni", "Ni", "Ni", "Ni", "Ni", "Ni", "Ni", "Be", "Te", "Te", "Te", "Te", "Te", "Te", "Be", "Be", "Be", "Be", "Te", "Te", "Te", "Te", "Te", "Te", "Be", "Be", "Be", "Be", "Be", "Be", "Te", "Te", "Te", "Te", "Te", "Te", "Be", "Be", "Be", "Be", "Be", "Be", "Te", "Te", "Te", "Te", "Te", "Te", "Be", "Be", "Be", "Be", "Be", "Be", "Te", "Te", "Te", "Te", "Te", "Te", "Be", "Be", "Be", "Be", "Be", "Be", "Te", "Te", "Te", "Te", "Te", "Te", "Be", "Be", "Be", "Be", "Be", "Be", "Te", "Te", "Te", "Te", "Te", "Te", "Be", "Be", "Be", "Be", "Be", "Be", "Te", "Te", "Te", "Te", "Te", "Te", "Be", "Be", "Be", "Be", "Te", "Te", "Te", "Te", "Te", "Te", "Ni", "Ni", "Ni", "Ni", "Ni", "Ni", "Be", "Ni", "Ni", "Ni", "Ni", "Ni", "Ni", "Ni", "V", "V", "V", "V", "V", "V", "V", "Ni", "Ni", "Ni", "Ni", "Ni", "Ni", "Ni", "Ni", "Ni", "Ni", "Ni", "Ni", "Ni", "Ni", "V", "V", "V", "V", "V", "V", "V", "Ni", "Ni", "Ni", "Ni", "Ni", "Ni", "Ni", "Ni", "Ni", "Ni", "Ni", "Ni", "Ni", "Ni", "V", "V", "V", "V", "V", "V", "V", "Ni", "Ni", "Ni", "Ni", "Ni", "Ni", "Ni", "Ni", "Ni", "Ni", "Ni", "Ni", "Ni", "Ni", "V", "V", "V", "V", "V", "V", "V"], "cartesian_positions_angstrom": [[-4.079, -11.888, -15.664], [-4.083, -1.64, -15.664], [-8.084, -10.118, -15.666], [-4.088, -8.43, -15.624], [-4.099, -5.014, -15.614], [-8.095, -3.342, -15.601], [-8.102, -6.726, -15.599], [-6.453, -11.896, -14.882], [-6.465, -8.422, -14.837], [-10.463, -10.125, -14.844], [-6.463, -1.619, -14.835], [-2.469, -6.736, -14.828], [-2.46, -3.336, -14.814], [-6.465, -5.03, -14.752], [-8.844, -11.882, -14.191], [-4.849, -10.174, -14.064], [-0.861, -1.59, -14.044], [-4.839, -6.729, -14.007], [-8.862, -8.45, -14.004], [-8.867, -5.038, -13.985], [-4.861, -3.298, -13.987], [-11.274, -11.872, -13.316], [-7.204, -10.252, -13.318], [-3.226, -1.527, -13.292], [-3.264, -5.003, -13.225], [-7.239, -3.287, -13.193], [-7.294, -6.82, -13.187], [-3.197, -8.435, -13.19], [-5.572, -8.482, -12.462], [-5.597, -11.893, -12.415], [-9.576, -10.409, -12.395], [-5.574, -1.278, -12.362], [-1.649, -3.299, -12.348], [-5.655, -5.029, -12.267], [-7.887, -11.861, -12.014], [-7.913, -8.774, -11.453], [-3.936, -10.146, -11.395], [-7.971, -1.649, -11.374], [-8.116, -5.269, -11.382], [-4.016, -2.967, -11.358], [-3.869, -6.585, -11.352], [-9.846, -11.822, -10.714], [-2.03, -2.17, -9.795], [-5.891, -5.914, -9.696], [-9.941, -6.078, -9.628], [-2.111, -0.028, -8.725], [-5.978, -8.002, -8.526], [-5.98, -3.885, -8.472], [-9.954, -8.104, -8.481], [-10.02, -12.019, -8.43], [-1.992, -4.063, -8.35], [-0.104, -0.011, -7.211], [-3.984, -0.019, -7.139], [-3.988, -7.97, -7.106], [-7.958, -7.982, -7.088], [-7.914, -4.026, -7.008], [-4.07, -4.007, -6.996], [-7.994, -6.017, -5.626], [-8.019, -1.979, -5.675], [-4.0, -6.011, -5.629], [-3.997, -1.984, -5.642], [-7.984, -10.018, -5.677], [-4.028, -10.021, -5.703], [-6.004, -10.006, -4.245], [-6.004, -6.004, -4.245], [-10.006, -10.006, -4.245], [-2.001, -6.004, -4.245], [-2.001, -2.001, -4.245], [-6.004, -2.001, -4.245], [-6.004, -8.005, -2.83], [-6.004, -4.002, -2.83], [-10.006, -8.005, -2.83], [-2.001, -4.002, -2.83], [-2.001, 0.0, -2.83], [-6.004, 0.0, -2.83], [-4.002, -12.007, -1.415], [-4.002, -8.005, -1.415], [-8.005, -12.007, -1.415], [-8.005, -8.005, -1.415], [-8.005, -4.002, -1.415], [-4.002, -4.002, -1.415], [-4.002, -10.006, 0.0], [-4.002, -6.004, 0.0], [-8.005, -10.006, 0.0], [-8.005, -6.004, 0.0], [-8.005, -2.001, 0.0], [-4.002, -2.001, 0.0], [-6.004, -2.001, 1.415], [-10.006, -10.006, 1.415], [-2.001, -2.001, 1.415], [-6.004, -10.006, 1.415], [-6.004, -6.004, 1.415], [-2.001, -6.004, 1.415], [-6.004, 0.0, 2.83], [-10.006, -8.005, 2.83], [-2.001, 0.0, 2.83], [-6.004, -8.005, 2.83], [-6.004, -4.002, 2.83], [-2.001, -4.002, 2.83], [-4.002, -4.002, 4.245], [-8.005, -12.007, 4.245], [-8.005, -4.002, 4.245], [-4.002, -12.007, 4.245], [-4.002, -8.005, 4.245], [-8.005, -8.005, 4.245], [-3.993, -2.002, 5.656], [-8.002, -10.013, 5.661], [-8.001, -1.998, 5.658], [-3.996, -10.008, 5.656], [-4.011, -6.005, 5.647], [-8.025, -6.006, 5.641], [-6.02, -6.005, 7.072], [-5.989, -2.075, 7.079], [-5.988, -9.938, 7.083], [-2.002, -2.103, 7.095], [-10.012, -9.912, 7.095], [-2.027, -6.009, 7.107], [-6.156, -7.994, 8.493], [-6.142, -4.019, 8.491], [-1.953, -0.02, 8.486], [-9.963, -11.998, 8.48], [-1.906, -4.033, 8.545], [-9.932, -7.989, 8.548], [-4.05, -4.025, 9.573], [-4.069, -8.011, 9.584], [-7.956, -11.968, 9.869], [-7.944, -0.045, 9.871], [-4.038, -6.017, 11.109], [-3.931, -2.077, 11.133], [-4.022, -9.958, 11.17], [-7.9, -9.928, 11.418], [-7.812, -2.05, 11.497], [-7.833, -5.978, 11.593], [-6.076, -4.295, 12.649], [-6.055, -7.624, 12.651], [-10.086, -9.472, 12.681], [-2.107, -5.981, 12.68], [-6.02, -11.065, 12.691], [-2.043, -2.416, 12.713], [-5.787, -0.883, 12.806], [-8.45, -7.7, 13.446], [-8.474, -4.256, 13.453], [-4.452, -2.558, 13.498], [-8.47, -11.166, 13.513], [-4.426, -9.351, 13.538], [-4.427, -5.954, 13.541], [-0.323, -0.731, 13.534], [-6.851, -9.373, 14.173], [-2.873, -7.687, 14.185], [-2.862, -4.25, 14.19], [-6.885, -2.613, 14.196], [-2.868, -0.787, 14.21], [-6.843, -5.973, 14.217], [-10.846, -11.071, 14.259], [-5.26, -0.838, 15.041], [-9.23, -9.359, 15.051], [-1.236, -2.541, 15.049], [-9.248, -5.97, 15.043], [-5.241, -4.238, 15.067], [-5.244, -7.685, 15.07], [-5.242, -11.118, 15.078], [-3.613, -2.53, 15.847], [-7.619, -4.246, 15.847], [-7.627, -11.109, 15.858], [-3.613, -5.963, 15.862], [-7.61, -7.674, 15.851], [-3.607, -9.388, 15.873], [-7.608, -0.828, 15.88], [-6.016, -9.396, 16.677], [-10.004, -11.117, 16.689], [-2.005, -0.82, 16.685], [-6.013, -2.53, 16.688], [-2.008, -4.249, 16.668], [-6.005, -5.961, 16.696], [-10.007, -7.669, 16.671], [-8.403, -9.388, 17.468], [-4.398, -11.107, 17.477], [-4.4, -0.827, 17.472], [-8.408, -2.537, 17.473], [-4.403, -4.24, 17.472], [-8.401, -5.959, 17.465], [-4.402, -7.678, 17.474], [-10.805, -9.386, 18.274], [-6.805, -11.103, 18.274], [-6.805, -0.823, 18.288], [-2.803, -2.537, 18.28], [-6.805, -4.246, 18.282], [-2.802, -5.965, 18.27], [-6.805, -7.681, 18.277], [-5.198, -9.389, 19.08], [-9.204, -11.105, 19.069], [-1.197, -0.817, 19.087], [-5.192, -2.534, 19.11], [-9.204, -4.253, 19.082], [-5.2, -5.966, 19.08], [-9.203, -7.68, 19.072], [-7.599, -9.385, 19.886], [-11.597, -11.094, 19.882], [-3.59, -0.8, 19.877], [-7.592, -2.538, 19.884], [-3.594, -4.267, 19.878], [-7.594, -5.978, 19.883], [-3.598, -7.678, 19.884], [-10.009, -9.382, 20.686], [-5.999, -11.08, 20.686], [-6.005, -0.796, 20.693], [-2.007, -2.537, 20.691], [-6.005, -4.277, 20.697], [-1.997, -5.985, 20.684], [-6.002, -7.686, 20.709], [-4.398, -9.381, 21.483], [-8.404, -11.086, 21.469], [-0.394, -0.806, 21.453], [-4.402, -2.534, 21.457], [-8.394, -4.27, 21.458], [-4.405, -5.985, 21.487], [-8.406, -7.683, 21.479]]}, "structure_relaxed_in_r2scan": {"lattice_angstrom": [[-8.005, 0.0, 0.0], [-4.002, -12.007, 0.0], [1.293, -2.651, 37.963]], "species": ["Ni", "Ni", "Ni", "Ni", "Ni", "Ni", "Ni", "Ni", "Ni", "Ni", "Ni", "Ni", "Ni", "Ni", "V", "V", "V", "V", "V", "V", "V", "Ni", "Ni", "Ni", "Ni", "Ni", "Ni", "Ni", "Ni", "Ni", "Ni", "Ni", "Ni", "Ni", "Be", "Te", "Te", "Te", "Te", "Te", "Te", "Be", "Be", "Be", "Be", "Te", "Te", "Te", "Te", "Te", "Te", "Be", "Be", "Be", "Be", "Be", "Be", "Te", "Te", "Te", "Te", "Te", "Te", "Be", "Be", "Be", "Be", "Be", "Be", "Te", "Te", "Te", "Te", "Te", "Te", "Be", "Be", "Be", "Be", "Be", "Be", "Te", "Te", "Te", "Te", "Te", "Te", "Be", "Be", "Be", "Be", "Be", "Be", "Te", "Te", "Te", "Te", "Te", "Te", "Be", "Be", "Be", "Be", "Be", "Be", "Te", "Te", "Te", "Te", "Te", "Te", "Be", "Be", "Be", "Be", "Be", "Be", "Te", "Te", "Te", "Te", "Te", "Te", "Be", "Be", "Be", "Be", "Te", "Te", "Te", "Te", "Te", "Te", "Ni", "Ni", "Ni", "Ni", "Ni", "Ni", "Be", "Ni", "Ni", "Ni", "Ni", "Ni", "Ni", "Ni", "V", "V", "V", "V", "V", "V", "V", "Ni", "Ni", "Ni", "Ni", "Ni", "Ni", "Ni", "Ni", "Ni", "Ni", "Ni", "Ni", "Ni", "Ni", "V", "V", "V", "V", "V", "V", "V", "Ni", "Ni", "Ni", "Ni", "Ni", "Ni", "Ni", "Ni", "Ni", "Ni", "Ni", "Ni", "Ni", "Ni", "V", "V", "V", "V", "V", "V", "V", "Ni", "Ni", "Ni", "Ni", "Ni", "Ni", "Ni", "Ni", "Ni", "Ni", "Ni", "Ni", "Ni", "Ni", "V", "V", "V", "V", "V", "V", "V"], "cartesian_positions_angstrom": [[-4.067, -11.888, -15.673], [-4.072, -1.65, -15.676], [-8.076, -10.11, -15.67], [-4.076, -8.423, -15.619], [-4.089, -5.016, -15.616], [-8.089, -3.34, -15.61], [-8.099, -6.719, -15.596], [-6.438, -11.896, -14.893], [-6.461, -8.415, -14.833], [-10.46, -10.136, -14.838], [-6.456, -1.617, -14.832], [-2.468, -6.714, -14.792], [-2.45, -3.332, -14.8], [-6.464, -5.033, -14.74], [-8.828, -11.886, -14.22], [-4.844, -10.19, -14.069], [-0.856, -1.57, -14.05], [-4.837, -6.725, -13.997], [-8.861, -8.444, -14.012], [-8.86, -5.024, -13.98], [-4.848, -3.312, -13.992], [-11.269, -11.876, -13.279], [-7.183, -10.266, -13.32], [-3.205, -1.508, -13.296], [-3.255, -4.986, -13.204], [-7.225, -3.276, -13.203], [-7.264, -6.811, -13.163], [-3.185, -8.439, -13.199], [-5.578, -8.496, -12.456], [-5.596, -11.902, -12.379], [-9.545, -10.436, -12.415], [-5.532, -1.267, -12.384], [-1.649, -3.261, -12.324], [-5.666, -5.035, -12.233], [-7.866, -11.857, -11.975], [-7.93, -8.767, -11.48], [-3.92, -10.14, -11.404], [-7.926, -1.66, -11.379], [-8.13, -5.267, -11.375], [-4.025, -2.96, -11.358], [-3.883, -6.598, -11.359], [-9.861, -11.842, -10.735], [-2.041, -2.191, -9.818], [-5.922, -5.878, -9.678], [-9.952, -6.076, -9.615], [-2.118, -0.039, -8.752], [-5.989, -7.972, -8.53], [-6.002, -3.863, -8.448], [-9.969, -8.103, -8.464], [-10.018, -12.0, -8.444], [-2.008, -4.064, -8.35], [-0.106, -0.007, -7.206], [-3.98, -0.018, -7.136], [-4.001, -7.966, -7.096], [-7.963, -7.983, -7.079], [-7.938, -4.024, -6.992], [-4.077, -4.004, -6.984], [-7.997, -6.017, -5.626], [-8.023, -1.972, -5.682], [-4.004, -6.011, -5.631], [-3.998, -1.979, -5.649], [-7.982, -10.016, -5.686], [-4.033, -10.015, -5.714], [-6.004, -10.006, -4.245], [-6.004, -6.004, -4.245], [-10.006, -10.006, -4.245], [-2.001, -6.004, -4.245], [-2.001, -2.001, -4.245], [-6.004, -2.001, -4.245], [-6.004, -8.005, -2.83], [-6.004, -4.002, -2.83], [-10.006, -8.005, -2.83], [-2.001, -4.002, -2.83], [-2.001, 0.0, -2.83], [-6.004, 0.0, -2.83], [-4.002, -12.007, -1.415], [-4.002, -8.005, -1.415], [-8.005, -12.007, -1.415], [-8.005, -8.005, -1.415], [-8.005, -4.002, -1.415], [-4.002, -4.002, -1.415], [-4.002, -10.006, 0.0], [-4.002, -6.004, 0.0], [-8.005, -10.006, 0.0], [-8.005, -6.004, 0.0], [-8.005, -2.001, 0.0], [-4.002, -2.001, 0.0], [-6.004, -2.001, 1.415], [-10.006, -10.006, 1.415], [-2.001, -2.001, 1.415], [-6.004, -10.006, 1.415], [-6.004, -6.004, 1.415], [-2.001, -6.004, 1.415], [-6.004, 0.0, 2.83], [-10.006, -8.005, 2.83], [-2.001, 0.0, 2.83], [-6.004, -8.005, 2.83], [-6.004, -4.002, 2.83], [-2.001, -4.002, 2.83], [-4.002, -4.002, 4.245], [-8.005, -12.007, 4.245], [-8.005, -4.002, 4.245], [-4.002, -12.007, 4.245], [-4.002, -8.005, 4.245], [-8.005, -8.005, 4.245], [-3.994, -2.006, 5.653], [-8.007, -10.012, 5.658], [-8.006, -2.005, 5.654], [-3.998, -10.007, 5.652], [-4.014, -6.007, 5.653], [-8.028, -6.008, 5.647], [-6.026, -6.011, 7.064], [-5.996, -2.088, 7.054], [-5.994, -9.943, 7.061], [-2.003, -2.106, 7.077], [-10.014, -9.924, 7.075], [-2.028, -6.017, 7.097], [-6.142, -8.003, 8.485], [-6.131, -4.028, 8.484], [-1.957, -0.024, 8.459], [-9.978, -12.02, 8.442], [-1.918, -4.039, 8.529], [-9.944, -8.002, 8.534], [-4.048, -4.043, 9.594], [-4.068, -8.04, 9.609], [-7.976, -11.992, 9.8], [-7.95, -0.043, 9.827], [-4.07, -6.036, 11.127], [-3.928, -2.077, 11.114], [-4.019, -9.987, 11.167], [-7.95, -10.042, 11.346], [-7.854, -2.023, 11.456], [-7.847, -5.997, 11.607], [-6.062, -4.332, 12.66], [-6.032, -7.56, 12.668], [-10.073, -9.492, 12.67], [-2.123, -5.976, 12.67], [-6.019, -11.003, 12.684], [-2.032, -2.417, 12.681], [-5.704, -0.867, 12.823], [-8.446, -7.674, 13.466], [-8.472, -4.268, 13.454], [-4.425, -2.569, 13.474], [-8.448, -11.165, 13.52], [-4.414, -9.324, 13.529], [-4.395, -5.932, 13.572], [-0.322, -0.742, 13.531], [-6.828, -9.339, 14.15], [-2.85, -7.676, 14.194], [-2.832, -4.244, 14.226], [-6.868, -2.611, 14.162], [-2.838, -0.784, 14.185], [-6.814, -5.956, 14.251], [-10.828, -11.063, 14.254], [-5.23, -0.842, 15.045], [-9.206, -9.354, 15.054], [-1.208, -2.536, 15.05], [-9.224, -5.957, 15.056], [-5.226, -4.211, 15.077], [-5.224, -7.676, 15.085], [-5.219, -11.107, 15.078], [-3.599, -2.51, 15.867], [-7.608, -4.223, 15.857], [-7.616, -11.104, 15.863], [-3.602, -5.951, 15.895], [-7.6, -7.668, 15.87], [-3.596, -9.39, 15.882], [-7.595, -0.837, 15.876], [-6.008, -9.394, 16.669], [-9.999, -11.114, 16.68], [-1.997, -0.808, 16.683], [-6.006, -2.526, 16.693], [-1.997, -4.237, 16.689], [-5.996, -5.947, 16.707], [-9.999, -7.668, 16.672], [-8.398, -9.387, 17.473], [-4.395, -11.109, 17.479], [-4.399, -0.821, 17.485], [-8.406, -2.52, 17.486], [-4.398, -4.226, 17.485], [-8.391, -5.955, 17.479], [-4.402, -7.678, 17.478], [-10.805, -9.376, 18.277], [-6.804, -11.102, 18.278], [-6.803, -0.82, 18.293], [-2.804, -2.524, 18.295], [-6.805, -4.231, 18.294], [-2.802, -5.967, 18.281], [-6.803, -7.685, 18.28], [-5.201, -9.383, 19.091], [-9.209, -11.092, 19.071], [-1.194, -0.803, 19.114], [-5.188, -2.524, 19.145], [-9.202, -4.25, 19.098], [-5.204, -5.967, 19.089], [-9.205, -7.676, 19.083], [-7.606, -9.378, 19.895], [-11.599, -11.078, 19.894], [-3.593, -0.781, 19.895], [-7.591, -2.529, 19.906], [-3.593, -4.268, 19.891], [-7.597, -5.98, 19.893], [-3.603, -7.678, 19.898], [-10.012, -9.377, 20.691], [-6.009, -11.063, 20.692], [-6.012, -0.773, 20.696], [-2.012, -2.528, 20.701], [-6.009, -4.284, 20.701], [-2.001, -5.99, 20.692], [-6.006, -7.684, 20.713], [-4.4, -9.378, 21.504], [-8.408, -11.073, 21.503], [-0.394, -0.788, 21.473], [-4.407, -2.528, 21.457], [-8.396, -4.269, 21.468], [-4.409, -5.982, 21.504], [-8.405, -7.676, 21.503]]}}, {"contact_face": "(103)", "contact_strains_percent": [1.3, 1.0], "area_angstrom2": 96.1, "formula": "Be48Ni80Te54V37", "electron_barrier_eV": 2.18, "hole_barrier_eV": 0.23, "interface_energy_J_per_m2": 1.6, "rough_electron_barriers_at_the_semiconductors_upper_and_lower_faces_from_the_field_in_its_middle_eV": [1.94, 2.41], "k_mesh": [6, 2, 1], "largest_force_eV_per_angstrom": 0.074, "relaxation_settled": true, "thickest_mixed_layer_angstrom": 0.9, "contact_atoms": 117, "contact_atoms_over_3.6_angstrom_from_the_semiconductors": 75, "structure_from_the_learned_potential": {"lattice_angstrom": [[4.002, 4.002, 0.0], [-12.007, 12.007, 0.0], [-0.755, 0.775, 38.763]], "species": ["Ni", "V", "Ni", "Ni", "Ni", "V", "Ni", "Ni", "Ni", "Ni", "Ni", "V", "V", "Ni", "V", "Be", "Ni", "Ni", "Ni", "Ni", "Ni", "V", "Ni", "V", "Ni", "V", "Ni", "Ni", "Be", "Ni", "Te", "Te", "Te", "Te", "Te", "Te", "Be", "Be", "Be", "Be", "Te", "Te", "Te", "Te", "Te", "Te", "Be", "Be", "Be", "Be", "Be", "Be", "Te", "Te", "Te", "Te", "Te", "Te", "Be", "Be", "Be", "Be", "Be", "Be", "Te", "Te", "Te", "Te", "Te", "Te", "Be", "Be", "Be", "Be", "Be", "Be", "Te", "Te", "Te", "Te", "Te", "Te", "Be", "Be", "Be", "Be", "Be", "Be", "Te", "Te", "Te", "Te", "Te", "Te", "Be", "Be", "Be", "Be", "Be", "Be", "Te", "Te", "Te", "Te", "Te", "Te", "Be", "Be", "Be", "Be", "Be", "Be", "Te", "Te", "Te", "Te", "Te", "Te", "Be", "Be", "Be", "Be", "Be", "Te", "Te", "Te", "Te", "Te", "Te", "Ni", "Ni", "V", "V", "V", "Ni", "Ni", "Ni", "Ni", "Ni", "Ni", "Ni", "Ni", "V", "Be", "Ni", "Ni", "Ni", "V", "Ni", "Ni", "V", "Ni", "Ni", "Ni", "Ni", "V", "V", "V", "Ni", "Ni", "Ni", "Ni", "Ni", "Ni", "V", "V", "V", "V", "V", "Ni", "Ni", "Ni", "Ni", "Ni", "Ni", "Ni", "Ni", "Ni", "Ni", "V", "V", "V", "V", "V", "Ni", "Ni", "Ni", "Ni", "Ni", "Ni", "Ni", "Ni", "Ni", "Ni", "V", "V", "V", "V", "V", "Ni", "Ni", "Ni", "Ni", "Ni", "Ni", "Ni", "Ni", "Ni", "Ni", "V", "V", "V", "V", "V", "Ni", "Ni", "Ni", "Ni", "Ni"], "cartesian_positions_angstrom": [[-1.358, 5.336, -14.959], [3.487, 3.872, -14.959], [-10.07, 11.049, -14.945], [-0.56, 7.776, -14.917], [-2.961, 8.605, -14.926], [-5.351, 9.401, -14.915], [1.091, 4.605, -14.919], [-4.526, 11.769, -14.916], [-9.346, 13.402, -14.901], [-6.149, 6.98, -14.893], [-7.709, 10.194, -14.88], [-6.981, 12.524, -14.878], [-2.175, 3.039, -14.861], [0.262, 2.271, -14.85], [-3.807, 6.104, -14.717], [0.069, 6.019, -13.577], [-7.638, 14.278, -13.393], [-5.35, 13.393, -13.331], [-10.959, 12.594, -13.239], [-2.122, 7.063, -13.202], [2.518, 5.389, -13.172], [-7.145, 8.346, -13.171], [-6.093, 10.911, -13.155], [2.004, 2.892, -13.166], [-4.604, 7.937, -13.133], [-1.82, 9.475, -13.093], [-8.519, 11.86, -13.062], [-0.297, 3.857, -13.033], [-2.094, 4.937, -12.97], [-3.919, 3.995, -12.622], [-4.137, 10.108, -11.73], [-3.792, 6.176, -11.432], [0.076, 1.99, -11.358], [-7.977, 10.06, -11.266], [-0.068, 5.88, -11.225], [-8.157, 13.722, -11.129], [-5.865, 10.026, -9.779], [-6.048, 14.0, -9.829], [1.924, 2.014, -9.648], [-1.965, 6.029, -9.485], [-5.942, 7.982, -8.599], [-1.977, 8.172, -8.552], [-2.028, 3.897, -8.513], [1.964, 4.054, -8.501], [-5.943, 12.026, -8.454], [-10.069, 11.955, -8.41], [-3.958, 8.024, -7.14], [-0.014, 8.02, -7.102], [-0.045, 4.006, -7.099], [-7.864, 8.022, -7.099], [-7.998, 11.987, -7.048], [3.887, 3.979, -7.037], [-7.994, 10.0, -5.653], [-8.011, 13.984, -5.644], [-4.001, 6.027, -5.661], [-3.991, 10.022, -5.669], [-0.006, 1.994, -5.649], [-0.006, 6.005, -5.652], [-2.001, 10.006, -4.245], [-6.004, 10.006, -4.245], [2.001, 6.004, -4.245], [-2.001, 6.004, -4.245], [-6.004, 14.008, -4.245], [2.001, 2.001, -4.245], [-6.004, 8.005, -2.83], [-6.004, 12.007, -2.83], [-2.001, 4.002, -2.83], [-2.001, 8.005, -2.83], [-10.006, 12.007, -2.83], [2.001, 4.002, -2.83], [0.0, 8.005, -1.415], [-4.002, 8.005, -1.415], [4.002, 4.002, -1.415], [0.0, 4.002, -1.415], [-4.002, 12.007, -1.415], [-8.005, 12.007, -1.415], [-4.002, 6.004, 0.0], [-4.002, 10.006, 0.0], [0.0, 2.001, 0.0], [0.0, 6.004, 0.0], [-8.005, 10.006, 0.0], [-8.005, 14.008, 0.0], [2.001, 6.004, 1.415], [-2.001, 6.004, 1.415], [-6.004, 14.008, 1.415], [2.001, 2.001, 1.415], [-2.001, 10.006, 1.415], [-6.004, 10.006, 1.415], [-2.001, 4.002, 2.83], [-2.001, 8.005, 2.83], [-10.006, 12.007, 2.83], [2.001, 4.002, 2.83], [-6.004, 8.005, 2.83], [-6.004, 12.007, 2.83], [4.002, 4.002, 4.245], [0.0, 4.002, 4.245], [-4.002, 12.007, 4.245], [-8.005, 12.007, 4.245], [0.0, 8.005, 4.245], [-4.002, 8.005, 4.245], [0.014, 2.001, 5.655], [0.004, 6.006, 5.643], [-8.012, 10.009, 5.684], [-8.005, 14.005, 5.685], [-4.003, 5.996, 5.644], [-4.019, 10.004, 5.647], [-2.023, 10.011, 7.014], [-1.998, 6.001, 7.027], [2.017, 5.99, 7.026], [-6.007, 10.104, 7.112], [-10.005, 13.913, 7.125], [-10.014, 10.006, 7.176], [-2.016, 7.998, 8.436], [-5.979, 7.974, 8.444], [-1.99, 4.001, 8.442], [1.977, 4.029, 8.47], [-6.074, 12.012, 8.599], [-9.947, 11.998, 8.614], [-4.013, 11.912, 9.746], [-0.005, 7.993, 9.77], [0.005, 0.109, 9.779], [-4.018, 7.921, 9.843], [-0.004, 4.095, 9.864], [-4.094, 9.896, 11.211], [-0.13, 6.12, 11.287], [0.162, 2.119, 11.31], [-3.865, 5.849, 11.338], [-8.104, 14.463, 11.651], [-7.837, 9.537, 11.651], [-1.948, 6.171, 13.208], [1.988, 2.09, 13.297], [-5.852, 10.328, 13.307], [2.956, 4.59, 13.346], [-2.781, 3.731, 13.359], [-1.206, 8.666, 13.365], [-6.847, 7.87, 13.415], [-5.3, 12.682, 13.477], [-8.402, 11.162, 13.481], [-10.824, 11.674, 13.503], [-0.455, 2.997, 13.512], [0.513, 5.283, 13.489], [-3.546, 9.438, 13.541], [-4.445, 7.151, 13.531], [-7.476, 13.399, 13.724], [-3.545, 5.428, 15.027], [-2.765, 7.783, 15.07], [0.39, 1.328, 15.113], [-0.389, 7.01, 15.058], [-8.457, 14.945, 15.136], [-1.239, 4.593, 15.09], [-7.621, 9.462, 15.132], [-5.251, 8.706, 15.126], [-6.807, 11.826, 15.15], [-1.999, 2.171, 15.135], [-4.435, 11.058, 15.161], [1.209, 3.747, 15.162], [-9.222, 12.596, 15.198], [-5.98, 6.23, 15.162], [-10.012, 10.219, 15.229], [-7.639, 13.389, 16.916], [2.763, 4.577, 16.874], [-2.841, 3.801, 16.845], [-4.403, 7.012, 16.825], [-6.045, 10.222, 16.905], [-10.865, 11.779, 16.931], [-0.433, 3.002, 16.865], [-1.994, 6.197, 16.842], [-3.592, 9.423, 16.834], [-5.213, 12.612, 16.912], [-8.412, 11.014, 16.93], [1.97, 2.18, 16.912], [0.378, 5.395, 16.865], [-1.187, 8.599, 16.851], [-6.815, 7.835, 16.89], [-9.26, 12.593, 18.648], [1.147, 3.798, 18.623], [-0.445, 6.991, 18.609], [-6.035, 6.184, 18.592], [-7.641, 9.383, 18.646], [-8.443, 15.008, 18.645], [-2.045, 2.196, 18.611], [-3.645, 5.393, 18.612], [-5.23, 8.587, 18.617], [-6.84, 11.788, 18.663], [-10.034, 10.193, 18.659], [0.351, 1.403, 18.645], [-1.244, 4.606, 18.619], [-2.826, 7.793, 18.596], [-4.422, 10.984, 18.641], [-10.878, 11.795, 20.379], [-0.467, 2.995, 20.362], [-2.075, 6.196, 20.369], [-3.65, 9.35, 20.37], [-5.256, 12.576, 20.383], [1.945, 2.198, 20.381], [0.334, 5.398, 20.38], [-1.263, 8.578, 20.367], [-6.85, 7.762, 20.379], [-8.463, 10.978, 20.381], [-7.645, 13.403, 20.381], [2.739, 4.605, 20.398], [-2.86, 3.805, 20.363], [-4.45, 6.974, 20.362], [-6.041, 10.165, 20.39], [-8.469, 14.974, 22.134], [-2.096, 2.233, 22.121], [-3.702, 5.364, 22.126], [-5.28, 8.53, 22.134], [-6.886, 11.778, 22.109], [0.315, 1.399, 22.13], [-1.259, 4.579, 22.096], [-2.923, 7.738, 22.167], [-4.465, 10.957, 22.091], [-10.06, 10.193, 22.112], [-9.25, 12.595, 22.093], [1.141, 3.79, 22.135], [-0.471, 7.0, 22.128], [-6.054, 6.156, 22.134], [-7.651, 9.384, 22.15]]}, "structure_relaxed_in_r2scan": {"lattice_angstrom": [[4.002, 4.002, 0.0], [-12.007, 12.007, 0.0], [-0.686, 0.806, 38.741]], "species": ["Ni", "V", "Ni", "Ni", "Ni", "V", "Ni", "Ni", "Ni", "Ni", "Ni", "V", "V", "Ni", "V", "Be", "Ni", "Ni", "Ni", "Ni", "Ni", "V", "Ni", "V", "Ni", "V", "Ni", "Ni", "Be", "Ni", "Te", "Te", "Te", "Te", "Te", "Te", "Be", "Be", "Be", "Be", "Te", "Te", "Te", "Te", "Te", "Te", "Be", "Be", "Be", "Be", "Be", "Be", "Te", "Te", "Te", "Te", "Te", "Te", "Be", "Be", "Be", "Be", "Be", "Be", "Te", "Te", "Te", "Te", "Te", "Te", "Be", "Be", "Be", "Be", "Be", "Be", "Te", "Te", "Te", "Te", "Te", "Te", "Be", "Be", "Be", "Be", "Be", "Be", "Te", "Te", "Te", "Te", "Te", "Te", "Be", "Be", "Be", "Be", "Be", "Be", "Te", "Te", "Te", "Te", "Te", "Te", "Be", "Be", "Be", "Be", "Be", "Be", "Te", "Te", "Te", "Te", "Te", "Te", "Be", "Be", "Be", "Be", "Be", "Te", "Te", "Te", "Te", "Te", "Te", "Ni", "Ni", "V", "V", "V", "Ni", "Ni", "Ni", "Ni", "Ni", "Ni", "Ni", "Ni", "V", "Be", "Ni", "Ni", "Ni", "V", "Ni", "Ni", "V", "Ni", "Ni", "Ni", "Ni", "V", "V", "V", "Ni", "Ni", "Ni", "Ni", "Ni", "Ni", "V", "V", "V", "V", "V", "Ni", "Ni", "Ni", "Ni", "Ni", "Ni", "Ni", "Ni", "Ni", "Ni", "V", "V", "V", "V", "V", "Ni", "Ni", "Ni", "Ni", "Ni", "Ni", "Ni", "Ni", "Ni", "Ni", "V", "V", "V", "V", "V", "Ni", "Ni", "Ni", "Ni", "Ni", "Ni", "Ni", "Ni", "Ni", "Ni", "V", "V", "V", "V", "V", "Ni", "Ni", "Ni", "Ni", "Ni"], "cartesian_positions_angstrom": [[-1.338, 5.326, -14.975], [3.444, 3.875, -14.917], [-10.079, 11.058, -14.92], [-0.557, 7.752, -14.942], [-2.931, 8.604, -14.94], [-5.351, 9.417, -14.835], [1.086, 4.599, -14.923], [-4.515, 11.788, -14.876], [-9.364, 13.397, -14.888], [-6.153, 6.967, -14.888], [-7.726, 10.226, -14.883], [-6.981, 12.548, -14.871], [-2.175, 3.034, -14.862], [0.242, 2.291, -14.847], [-3.81, 6.065, -14.712], [0.054, 6.007, -13.579], [-7.625, 14.242, -13.373], [-5.337, 13.419, -13.312], [-11.007, 12.588, -13.231], [-2.095, 7.053, -13.214], [2.471, 5.449, -13.136], [-7.051, 8.42, -13.163], [-6.154, 10.984, -13.133], [2.007, 2.913, -13.156], [-4.537, 7.865, -13.146], [-1.802, 9.486, -13.08], [-8.533, 11.892, -13.02], [-0.298, 3.887, -13.017], [-2.118, 4.928, -13.023], [-3.896, 3.948, -12.632], [-4.188, 10.073, -11.816], [-3.773, 6.142, -11.43], [0.077, 2.022, -11.36], [-7.99, 10.074, -11.253], [-0.063, 5.884, -11.193], [-8.137, 13.738, -11.113], [-5.874, 10.018, -9.784], [-6.053, 13.993, -9.804], [1.922, 2.004, -9.66], [-1.966, 6.018, -9.482], [-5.938, 7.973, -8.602], [-1.974, 8.144, -8.532], [-2.031, 3.897, -8.502], [1.959, 4.049, -8.503], [-5.927, 12.013, -8.457], [-10.075, 11.954, -8.417], [-3.964, 8.019, -7.125], [-0.014, 8.012, -7.078], [-0.042, 4.0, -7.085], [-7.857, 8.018, -7.086], [-7.998, 11.99, -7.051], [3.886, 3.984, -7.029], [-7.992, 10.001, -5.659], [-8.01, 13.986, -5.651], [-4.002, 6.023, -5.664], [-3.986, 10.017, -5.672], [-0.01, 1.994, -5.649], [-0.004, 6.001, -5.652], [-2.001, 10.006, -4.245], [-6.004, 10.006, -4.245], [2.001, 6.004, -4.245], [-2.001, 6.004, -4.245], [-6.004, 14.008, -4.245], [2.001, 2.001, -4.245], [-6.004, 8.005, -2.83], [-6.004, 12.007, -2.83], [-2.001, 4.002, -2.83], [-2.001, 8.005, -2.83], [-10.006, 12.007, -2.83], [2.001, 4.002, -2.83], [0.0, 8.005, -1.415], [-4.002, 8.005, -1.415], [4.002, 4.002, -1.415], [0.0, 4.002, -1.415], [-4.002, 12.007, -1.415], [-8.005, 12.007, -1.415], [-4.002, 6.004, 0.0], [-4.002, 10.006, 0.0], [0.0, 2.001, 0.0], [0.0, 6.004, 0.0], [-8.005, 10.006, 0.0], [-8.005, 14.008, 0.0], [2.001, 6.004, 1.415], [-2.001, 6.004, 1.415], [-6.004, 14.008, 1.415], [2.001, 2.001, 1.415], [-2.001, 10.006, 1.415], [-6.004, 10.006, 1.415], [-2.001, 4.002, 2.83], [-2.001, 8.005, 2.83], [-10.006, 12.007, 2.83], [2.001, 4.002, 2.83], [-6.004, 8.005, 2.83], [-6.004, 12.007, 2.83], [4.002, 4.002, 4.245], [0.0, 4.002, 4.245], [-4.002, 12.007, 4.245], [-8.005, 12.007, 4.245], [0.0, 8.005, 4.245], [-4.002, 8.005, 4.245], [0.018, 2.002, 5.657], [0.0, 6.007, 5.646], [-8.012, 10.014, 5.691], [-8.003, 14.002, 5.692], [-4.002, 5.998, 5.652], [-4.014, 10.005, 5.656], [-2.014, 10.01, 7.023], [-1.997, 6.001, 7.032], [2.015, 5.991, 7.011], [-5.999, 10.107, 7.103], [-10.007, 13.911, 7.12], [-10.012, 10.009, 7.168], [-2.0, 7.999, 8.461], [-5.97, 7.983, 8.456], [-1.991, 3.989, 8.442], [1.978, 4.037, 8.466], [-6.064, 12.017, 8.597], [-9.951, 12.002, 8.624], [-3.995, 11.928, 9.742], [0.017, 7.984, 9.8], [-0.007, 0.104, 9.784], [-3.996, 7.935, 9.845], [-0.008, 4.081, 9.835], [-4.128, 9.928, 11.206], [-0.117, 6.081, 11.289], [0.119, 2.135, 11.308], [-3.861, 5.852, 11.344], [-8.174, 14.443, 11.632], [-7.844, 9.554, 11.653], [-1.983, 6.165, 13.175], [1.939, 2.093, 13.289], [-5.856, 10.309, 13.291], [2.897, 4.56, 13.339], [-2.783, 3.713, 13.336], [-1.22, 8.647, 13.362], [-6.921, 7.846, 13.404], [-5.334, 12.702, 13.483], [-8.426, 11.162, 13.479], [-10.874, 11.638, 13.49], [-0.454, 2.966, 13.52], [0.439, 5.279, 13.505], [-3.576, 9.421, 13.524], [-4.521, 7.116, 13.535], [-7.511, 13.4, 13.723], [-3.561, 5.412, 15.036], [-2.791, 7.766, 15.056], [0.35, 1.279, 15.114], [-0.408, 6.994, 15.046], [-8.488, 14.913, 15.158], [-1.275, 4.56, 15.098], [-7.643, 9.464, 15.115], [-5.271, 8.696, 15.118], [-6.826, 11.825, 15.162], [-2.018, 2.154, 15.134], [-4.47, 11.054, 15.173], [1.206, 3.721, 15.142], [-9.273, 12.574, 15.197], [-6.008, 6.218, 15.136], [-10.042, 10.208, 15.227], [-7.642, 13.374, 16.923], [2.749, 4.572, 16.875], [-2.855, 3.783, 16.836], [-4.42, 7.015, 16.805], [-6.055, 10.217, 16.896], [-10.874, 11.764, 16.948], [-0.431, 2.986, 16.856], [-2.014, 6.196, 16.852], [-3.618, 9.425, 16.828], [-5.22, 12.614, 16.927], [-8.416, 11.004, 16.932], [1.957, 2.167, 16.918], [0.366, 5.385, 16.859], [-1.202, 8.601, 16.843], [-6.82, 7.836, 16.895], [-9.261, 12.598, 18.651], [1.152, 3.787, 18.617], [-0.454, 6.993, 18.588], [-6.04, 6.187, 18.58], [-7.636, 9.381, 18.648], [-8.433, 15.013, 18.64], [-2.054, 2.193, 18.612], [-3.637, 5.406, 18.586], [-5.231, 8.587, 18.623], [-6.838, 11.78, 18.676], [-10.016, 10.195, 18.671], [0.36, 1.408, 18.638], [-1.229, 4.599, 18.606], [-2.822, 7.81, 18.593], [-4.408, 10.981, 18.638], [-10.864, 11.813, 20.375], [-0.446, 2.998, 20.343], [-2.052, 6.206, 20.347], [-3.628, 9.364, 20.368], [-5.224, 12.576, 20.382], [1.971, 2.208, 20.377], [0.369, 5.405, 20.357], [-1.234, 8.596, 20.338], [-6.819, 7.773, 20.38], [-8.44, 10.994, 20.39], [-7.607, 13.416, 20.391], [2.774, 4.616, 20.392], [-2.836, 3.821, 20.341], [-4.424, 6.988, 20.358], [-6.01, 10.173, 20.399], [-8.426, 15.0, 22.128], [-2.059, 2.258, 22.106], [-3.653, 5.376, 22.106], [-5.236, 8.552, 22.137], [-6.836, 11.803, 22.112], [0.342, 1.415, 22.136], [-1.205, 4.597, 22.052], [-2.895, 7.754, 22.151], [-4.433, 10.97, 22.111], [-10.0, 10.209, 22.088], [-9.218, 12.625, 22.094], [1.202, 3.813, 22.114], [-0.418, 7.021, 22.097], [-6.009, 6.171, 22.122], [-7.605, 9.41, 22.16]]}}, {"contact_face": "(013)", "contact_strains_percent": [1.2, -2.7], "area_angstrom2": 80.1, "formula": "Be41Ni68Te45V32", "electron_barrier_eV": 2.29, "hole_barrier_eV": 0.12, "interface_energy_J_per_m2": 1.66, "rough_electron_barriers_at_the_semiconductors_upper_and_lower_faces_from_the_field_in_its_middle_eV": [2.51, 2.06], "k_mesh": [4, 4, 1], "largest_force_eV_per_angstrom": 0.073, "relaxation_settled": true, "thickest_mixed_layer_angstrom": 0.4, "contact_atoms": 100, "contact_atoms_over_3.6_angstrom_from_the_semiconductors": 55, "structure_from_the_learned_potential": {"lattice_angstrom": [[4.002, 8.005, 0.0], [-8.005, 4.002, 0.0], [-1.028, -0.713, 38.948]], "species": ["V", "Ni", "V", "V", "Ni", "Ni", "V", "Ni", "Ni", "Ni", "Ni", "V", "Ni", "Ni", "Ni", "Be", "Ni", "Ni", "Ni", "Be", "Ni", "Ni", "Ni", "V", "Ni", "Ni", "V", "Ni", "V", "Ni", "Te", "Te", "Te", "Te", "Te", "Be", "Be", "Be", "Be", "Te", "Te", "Te", "Te", "Te", "Be", "Be", "Be", "Be", "Be", "Te", "Te", "Te", "Te", "Te", "Be", "Be", "Be", "Be", "Be", "Te", "Te", "Te", "Te", "Te", "Be", "Be", "Be", "Be", "Be", "Te", "Te", "Te", "Te", "Te", "Be", "Be", "Be", "Be", "Be", "Te", "Te", "Te", "Te", "Te", "Be", "Be", "Be", "Be", "Be", "Te", "Te", "Te", "Te", "Te", "Be", "Be", "Be", "Be", "Be", "Te", "Te", "Te", "Te", "Te", "Be", "Be", "Be", "Te", "Te", "Te", "Te", "Te", "V", "Ni", "Ni", "Ni", "Ni", "Ni", "V", "V", "V", "Be", "Ni", "Be", "Ni", "Ni", "Ni", "Ni", "V", "Ni", "Ni", "Ni", "Ni", "Ni", "V", "Ni", "Ni", "Ni", "V", "V", "V", "Ni", "Ni", "Ni", "Ni", "Ni", "V", "V", "V", "V", "V", "Ni", "Ni", "Ni", "Ni", "Ni", "Ni", "Ni", "Ni", "Ni", "Ni", "V", "V", "V", "V", "V", "Ni", "Ni", "Ni", "Ni", "Ni", "Ni", "Ni", "Ni", "Ni", "Ni", "V", "V", "V", "V", "V", "Ni", "Ni", "Ni", "Ni", "Ni"], "cartesian_positions_angstrom": [[-1.702, 3.338, -15.526], [-3.112, 7.363, -15.479], [0.645, 4.172, -15.546], [-4.971, 8.984, -15.537], [-5.514, 6.572, -15.472], [-0.693, 8.156, -15.45], [-2.587, 9.749, -15.488], [-1.242, 5.739, -15.478], [0.15, 1.723, -15.435], [1.723, 8.95, -15.422], [3.591, 7.367, -15.451], [-4.141, 2.555, -15.433], [1.178, 6.582, -15.454], [-3.626, 4.914, -15.403], [-5.987, 4.121, -15.355], [-2.207, 4.801, -13.602], [-1.713, 7.081, -13.526], [-4.168, 6.4, -13.537], [0.215, 5.478, -13.546], [2.056, 4.001, -13.537], [-1.202, 9.539, -13.507], [-2.644, 2.42, -13.489], [-0.262, 3.164, -13.49], [-6.385, 5.524, -13.447], [2.55, 6.301, -13.461], [-3.601, 8.671, -13.462], [-0.88, 0.698, -13.42], [-3.046, 11.16, -13.383], [0.583, 7.939, -13.371], [-4.56, 3.94, -13.158], [0.011, 10.0, -11.396], [-4.012, 9.976, -11.332], [0.003, 1.992, -11.279], [-4.026, 5.705, -11.246], [-0.013, 6.254, -11.249], [-1.986, 10.024, -9.88], [-6.008, 5.967, -9.86], [-1.99, 5.979, -9.799], [1.99, 6.059, -9.795], [-1.981, 3.952, -8.548], [1.991, 3.99, -8.499], [2.014, 8.071, -8.53], [-2.011, 8.033, -8.486], [-6.009, 3.984, -8.456], [-3.92, 4.012, -7.102], [0.068, 7.995, -7.091], [-0.059, 4.017, -7.089], [3.933, 7.987, -7.075], [-4.018, 8.013, -7.062], [0.007, 10.009, -5.668], [-4.002, 6.004, -5.662], [-4.006, 10.001, -5.647], [0.0, 2.0, -5.663], [0.0, 6.006, -5.654], [2.001, 6.004, -4.245], [-2.001, 2.001, -4.245], [-2.001, 6.004, -4.245], [-2.001, 10.006, -4.245], [-6.004, 6.004, -4.245], [2.001, 8.005, -2.83], [-2.001, 4.002, -2.83], [-2.001, 8.005, -2.83], [-6.004, 4.002, -2.83], [-6.004, 8.005, -2.83], [-4.002, 8.005, -1.415], [0.0, 0.0, -1.415], [0.0, 4.002, -1.415], [0.0, 8.005, -1.415], [-4.002, 4.002, -1.415], [-4.002, 10.006, 0.0], [0.0, 2.001, 0.0], [0.0, 6.004, 0.0], [0.0, 10.006, 0.0], [-4.002, 6.004, 0.0], [-2.001, 6.004, 1.415], [-2.001, 10.006, 1.415], [-6.004, 6.004, 1.415], [2.001, 6.004, 1.415], [-2.001, 2.001, 1.415], [-2.001, 8.005, 2.83], [-6.004, 4.002, 2.83], [-6.004, 8.005, 2.83], [2.001, 8.005, 2.83], [-2.001, 4.002, 2.83], [0.0, 4.002, 4.245], [0.0, 8.005, 4.245], [-4.002, 4.002, 4.245], [-4.002, 8.005, 4.245], [4.002, 8.005, 4.245], [-0.003, 6.005, 5.64], [-0.013, 10.005, 5.659], [-4.006, 6.0, 5.66], [-3.994, 10.002, 5.651], [0.005, 2.0, 5.637], [1.992, 5.932, 7.055], [-1.987, 2.07, 7.052], [-1.988, 6.03, 7.105], [-6.024, 6.004, 7.108], [-2.013, 9.994, 7.141], [-2.106, 4.018, 8.482], [-5.876, 7.995, 8.496], [2.01, 8.006, 8.449], [-5.989, 3.992, 8.541], [-2.08, 8.002, 8.55], [0.006, 4.023, 9.508], [-0.037, 8.073, 9.709], [-3.997, 11.923, 9.79], [0.245, 5.96, 11.13], [-4.195, 2.25, 11.119], [-0.04, 2.066, 11.147], [-3.91, 6.015, 11.407], [-3.993, 10.339, 11.89], [-3.313, 3.862, 13.119], [-7.442, 4.599, 13.186], [-1.407, 2.265, 13.198], [-4.487, 7.764, 13.227], [1.091, 3.041, 13.215], [2.18, 7.803, 13.282], [-0.843, 4.6, 13.287], [1.798, 5.446, 13.317], [-5.653, 2.939, 13.304], [-2.054, 8.498, 13.332], [-2.475, 6.335, 13.345], [-5.265, 5.455, 13.332], [0.264, 9.341, 13.368], [-0.181, 7.018, 13.376], [-3.687, 5.187, 15.179], [-6.036, 4.386, 15.212], [0.088, 1.964, 15.241], [-2.532, 9.917, 15.246], [0.632, 4.385, 15.233], [3.622, 7.553, 15.276], [-1.815, 3.564, 15.245], [-4.91, 9.154, 15.278], [1.734, 9.146, 15.31], [1.23, 6.744, 15.312], [-4.179, 2.774, 15.276], [-1.222, 5.936, 15.314], [-0.671, 8.338, 15.363], [-3.093, 7.539, 15.354], [-5.53, 6.814, 15.339], [-5.948, 8.148, 17.31], [-3.53, 8.933, 17.344], [-0.357, 3.338, 17.28], [-1.139, 9.726, 17.345], [-2.752, 2.521, 17.32], [-4.623, 4.126, 17.306], [-2.242, 4.914, 17.318], [-2.99, 11.334, 17.314], [0.197, 5.727, 17.351], [2.632, 6.541, 17.343], [0.734, 8.12, 17.37], [-0.866, 0.934, 17.339], [-1.673, 7.313, 17.377], [-6.493, 5.737, 17.319], [-4.087, 6.522, 17.346], [-5.083, 5.503, 19.374], [-2.681, 6.299, 19.391], [-7.468, 4.702, 19.378], [-0.266, 7.104, 19.408], [2.147, 7.908, 19.395], [0.266, 9.507, 19.4], [-1.334, 2.303, 19.364], [-2.132, 8.706, 19.41], [1.059, 3.107, 19.354], [-4.539, 7.905, 19.38], [1.606, 5.514, 19.371], [-3.99, 10.311, 19.397], [-0.81, 4.71, 19.356], [-5.606, 3.104, 19.397], [-3.217, 3.902, 19.377], [-4.201, 2.869, 21.437], [-1.798, 3.691, 21.387], [-2.584, 10.076, 21.461], [0.601, 4.502, 21.385], [-4.997, 9.293, 21.411], [1.152, 6.895, 21.438], [3.576, 7.684, 21.454], [-1.274, 6.082, 21.426], [-6.065, 4.476, 21.451], [-3.693, 5.27, 21.436], [-5.537, 6.886, 21.426], [-3.137, 7.672, 21.448], [0.073, 2.08, 21.425], [-0.725, 8.473, 21.48], [-2.315, 1.274, 21.454]]}, "structure_relaxed_in_r2scan": {"lattice_angstrom": [[4.002, 8.005, 0.0], [-8.005, 4.002, 0.0], [-1.052, -0.688, 38.954]], "species": ["V", "Ni", "V", "V", "Ni", "Ni", "V", "Ni", "Ni", "Ni", "Ni", "V", "Ni", "Ni", "Ni", "Be", "Ni", "Ni", "Ni", "Be", "Ni", "Ni", "Ni", "V", "Ni", "Ni", "V", "Ni", "V", "Ni", "Te", "Te", "Te", "Te", "Te", "Be", "Be", "Be", "Be", "Te", "Te", "Te", "Te", "Te", "Be", "Be", "Be", "Be", "Be", "Te", "Te", "Te", "Te", "Te", "Be", "Be", "Be", "Be", "Be", "Te", "Te", "Te", "Te", "Te", "Be", "Be", "Be", "Be", "Be", "Te", "Te", "Te", "Te", "Te", "Be", "Be", "Be", "Be", "Be", "Te", "Te", "Te", "Te", "Te", "Be", "Be", "Be", "Be", "Be", "Te", "Te", "Te", "Te", "Te", "Be", "Be", "Be", "Be", "Be", "Te", "Te", "Te", "Te", "Te", "Be", "Be", "Be", "Te", "Te", "Te", "Te", "Te", "V", "Ni", "Ni", "Ni", "Ni", "Ni", "V", "V", "V", "Be", "Ni", "Be", "Ni", "Ni", "Ni", "Ni", "V", "Ni", "Ni", "Ni", "Ni", "Ni", "V", "Ni", "Ni", "Ni", "V", "V", "V", "Ni", "Ni", "Ni", "Ni", "Ni", "V", "V", "V", "V", "V", "Ni", "Ni", "Ni", "Ni", "Ni", "Ni", "Ni", "Ni", "Ni", "Ni", "V", "V", "V", "V", "V", "Ni", "Ni", "Ni", "Ni", "Ni", "Ni", "Ni", "Ni", "Ni", "Ni", "V", "V", "V", "V", "V", "Ni", "Ni", "Ni", "Ni", "Ni"], "cartesian_positions_angstrom": [[-1.683, 3.324, -15.505], [-3.083, 7.372, -15.494], [0.656, 4.157, -15.537], [-4.983, 8.972, -15.52], [-5.498, 6.564, -15.462], [-0.677, 8.154, -15.435], [-2.561, 9.758, -15.49], [-1.244, 5.729, -15.477], [0.173, 1.707, -15.42], [1.748, 8.931, -15.389], [3.591, 7.34, -15.458], [-4.107, 2.548, -15.419], [1.161, 6.578, -15.466], [-3.606, 4.912, -15.411], [-5.965, 4.12, -15.337], [-2.206, 4.798, -13.581], [-1.699, 7.086, -13.521], [-4.133, 6.412, -13.557], [0.195, 5.466, -13.538], [2.068, 3.975, -13.471], [-1.175, 9.537, -13.484], [-2.64, 2.382, -13.46], [-0.235, 3.138, -13.461], [-6.386, 5.524, -13.389], [2.533, 6.249, -13.478], [-3.582, 8.675, -13.45], [-0.815, 0.658, -13.369], [-3.034, 11.116, -13.414], [0.592, 7.945, -13.359], [-4.505, 3.949, -13.166], [0.028, 10.003, -11.373], [-4.018, 10.036, -11.34], [-0.054, 2.022, -11.233], [-4.085, 5.728, -11.263], [-0.026, 6.258, -11.248], [-1.997, 10.034, -9.872], [-6.044, 5.983, -9.848], [-2.012, 5.989, -9.807], [1.986, 6.051, -9.794], [-1.991, 3.97, -8.542], [1.988, 3.999, -8.498], [2.002, 8.063, -8.523], [-2.025, 8.034, -8.498], [-6.018, 3.993, -8.463], [-3.935, 4.017, -7.091], [0.052, 7.994, -7.084], [-0.059, 4.022, -7.081], [3.934, 7.992, -7.066], [-4.019, 8.015, -7.055], [0.004, 10.01, -5.676], [-4.004, 6.008, -5.665], [-4.006, 10.005, -5.653], [-0.004, 2.006, -5.671], [-0.003, 6.008, -5.659], [2.001, 6.004, -4.245], [-2.001, 2.001, -4.245], [-2.001, 6.004, -4.245], [-2.001, 10.006, -4.245], [-6.004, 6.004, -4.245], [2.001, 8.005, -2.83], [-2.001, 4.002, -2.83], [-2.001, 8.005, -2.83], [-6.004, 4.002, -2.83], [-6.004, 8.005, -2.83], [-4.002, 8.005, -1.415], [0.0, 0.0, -1.415], [0.0, 4.002, -1.415], [0.0, 8.005, -1.415], [-4.002, 4.002, -1.415], [-4.002, 10.006, 0.0], [0.0, 2.001, 0.0], [0.0, 6.004, 0.0], [0.0, 10.006, 0.0], [-4.002, 6.004, 0.0], [-2.001, 6.004, 1.415], [-2.001, 10.006, 1.415], [-6.004, 6.004, 1.415], [2.001, 6.004, 1.415], [-2.001, 2.001, 1.415], [-2.001, 8.005, 2.83], [-6.004, 4.002, 2.83], [-6.004, 8.005, 2.83], [2.001, 8.005, 2.83], [-2.001, 4.002, 2.83], [0.0, 4.002, 4.245], [0.0, 8.005, 4.245], [-4.002, 4.002, 4.245], [-4.002, 8.005, 4.245], [4.002, 8.005, 4.245], [0.001, 6.009, 5.642], [-0.009, 10.008, 5.663], [-4.006, 6.006, 5.663], [-3.993, 10.006, 5.657], [0.013, 2.0, 5.647], [1.996, 5.944, 7.046], [-1.981, 2.073, 7.036], [-1.986, 6.039, 7.078], [-6.01, 6.025, 7.104], [-2.005, 9.994, 7.124], [-2.091, 4.036, 8.456], [-5.885, 8.011, 8.502], [2.018, 8.022, 8.438], [-5.999, 4.0, 8.536], [-2.066, 8.005, 8.538], [-0.003, 4.047, 9.52], [-0.019, 8.084, 9.698], [-4.001, 11.944, 9.808], [0.264, 6.027, 11.14], [-4.182, 2.281, 11.076], [-0.074, 2.136, 11.145], [-3.911, 6.022, 11.401], [-3.968, 10.362, 11.836], [-3.334, 3.852, 13.095], [-7.473, 4.563, 13.178], [-1.404, 2.229, 13.211], [-4.503, 7.677, 13.259], [1.079, 2.971, 13.24], [2.195, 7.766, 13.263], [-0.794, 4.593, 13.255], [1.828, 5.413, 13.306], [-5.657, 2.915, 13.28], [-2.04, 8.472, 13.288], [-2.454, 6.326, 13.318], [-5.289, 5.413, 13.32], [0.248, 9.346, 13.332], [-0.172, 7.001, 13.41], [-3.704, 5.194, 15.148], [-6.053, 4.38, 15.194], [0.053, 1.95, 15.25], [-2.536, 9.902, 15.237], [0.63, 4.364, 15.222], [3.616, 7.55, 15.282], [-1.842, 3.569, 15.212], [-4.899, 9.129, 15.282], [1.704, 9.133, 15.305], [1.252, 6.727, 15.312], [-4.191, 2.777, 15.265], [-1.206, 5.911, 15.323], [-0.665, 8.33, 15.362], [-3.06, 7.526, 15.347], [-5.531, 6.802, 15.346], [-5.952, 8.143, 17.302], [-3.527, 8.923, 17.337], [-0.373, 3.342, 17.272], [-1.137, 9.715, 17.341], [-2.76, 2.521, 17.308], [-4.646, 4.123, 17.296], [-2.252, 4.912, 17.311], [-2.997, 11.327, 17.319], [0.203, 5.732, 17.346], [2.648, 6.538, 17.355], [0.744, 8.111, 17.389], [-0.874, 0.934, 17.347], [-1.673, 7.303, 17.387], [-6.505, 5.732, 17.319], [-4.092, 6.52, 17.341], [-5.09, 5.508, 19.369], [-2.687, 6.296, 19.394], [-7.469, 4.703, 19.378], [-0.266, 7.1, 19.418], [2.156, 7.905, 19.412], [0.271, 9.506, 19.415], [-1.348, 2.306, 19.366], [-2.126, 8.705, 19.416], [1.048, 3.11, 19.36], [-4.54, 7.911, 19.379], [1.602, 5.517, 19.376], [-3.985, 10.308, 19.412], [-0.82, 4.713, 19.355], [-5.604, 3.105, 19.406], [-3.229, 3.909, 19.368], [-4.201, 2.87, 21.449], [-1.816, 3.695, 21.388], [-2.587, 10.084, 21.466], [0.591, 4.517, 21.392], [-5.0, 9.293, 21.417], [1.157, 6.9, 21.45], [3.584, 7.691, 21.472], [-1.294, 6.083, 21.434], [-6.076, 4.485, 21.455], [-3.719, 5.27, 21.439], [-5.55, 6.901, 21.437], [-3.141, 7.68, 21.451], [0.066, 2.094, 21.434], [-0.723, 8.469, 21.502], [-2.314, 1.274, 21.483]]}}, {"contact_face": "(010)", "contact_strains_percent": [1.2, 0.8], "area_angstrom2": 96.1, "formula": "Be47Ni78Te54V39", "electron_barrier_eV": 2.39, "hole_barrier_eV": 0.02, "interface_energy_J_per_m2": 1.75, "rough_electron_barriers_at_the_semiconductors_upper_and_lower_faces_from_the_field_in_its_middle_eV": [2.45, 2.33], "k_mesh": [4, 2, 1], "largest_force_eV_per_angstrom": 0.098, "relaxation_settled": true, "thickest_mixed_layer_angstrom": 0.4, "contact_atoms": 117, "contact_atoms_over_3.6_angstrom_from_the_semiconductors": 76, "structure_from_the_learned_potential": {"lattice_angstrom": [[-8.005, 0.0, 0.0], [-4.002, -12.007, 0.0], [-2.524, -5.667, 38.661]], "species": ["V", "V", "Ni", "Ni", "Ni", "Ni", "Ni", "V", "Ni", "Ni", "Ni", "Ni", "Ni", "V", "V", "Be", "V", "V", "Ni", "Ni", "V", "Ni", "Ni", "Ni", "Ni", "V", "Ni", "Ni", "Ni", "Be", "Te", "Te", "Te", "Te", "Te", "Te", "Be", "Be", "Be", "Be", "Te", "Te", "Te", "Te", "Te", "Te", "Be", "Be", "Be", "Be", "Be", "Be", "Te", "Te", "Te", "Te", "Te", "Te", "Be", "Be", "Be", "Be", "Be", "Be", "Te", "Te", "Te", "Te", "Te", "Te", "Be", "Be", "Be", "Be", "Be", "Be", "Te", "Te", "Te", "Te", "Te", "Te", "Be", "Be", "Be", "Be", "Be", "Be", "Te", "Te", "Te", "Te", "Te", "Te", "Be", "Be", "Be", "Be", "Be", "Be", "Te", "Te", "Te", "Te", "Te", "Te", "Be", "Be", "Be", "Be", "Be", "Be", "Te", "Te", "Te", "Te", "Te", "Te", "Be", "Be", "Be", "Te", "Te", "Be", "Te", "Te", "Te", "Be", "Te", "Ni", "V", "Ni", "Ni", "Ni", "V", "V", "Ni", "Ni", "Ni", "Ni", "Ni", "V", "V", "Ni", "V", "Ni", "V", "Ni", "V", "Ni", "Ni", "V", "Ni", "Ni", "Ni", "Ni", "Ni", "V", "Ni", "Ni", "Ni", "Ni", "Ni", "V", "V", "V", "V", "V", "Ni", "Ni", "Ni", "Ni", "Ni", "Ni", "Ni", "Ni", "Ni", "Ni", "V", "V", "V", "V", "V", "Ni", "Ni", "Ni", "Ni", "Ni", "Ni", "Ni", "Ni", "Ni", "Ni", "V", "V", "V", "V", "V", "Ni", "Ni", "Ni", "Ni", "Ni", "Ni", "Ni", "Ni", "Ni", "Ni", "V", "V", "V", "V", "V", "Ni", "Ni", "Ni", "Ni", "Ni"], "cartesian_positions_angstrom": [[-5.041, -7.514, -15.075], [-5.912, -5.009, -15.052], [-6.652, -10.611, -15.04], [-9.048, -11.42, -15.019], [-7.426, -8.253, -15.002], [-4.21, -1.87, -14.983], [-9.867, -9.049, -14.99], [-6.643, -2.646, -14.974], [-9.037, -3.528, -14.945], [-1.869, -1.016, -14.949], [-3.438, -4.292, -14.94], [-2.643, -6.681, -14.941], [-8.251, -5.882, -14.923], [-7.41, -0.174, -14.941], [-4.198, -9.821, -14.9], [-4.277, -5.805, -13.543], [-2.614, -2.684, -13.425], [-3.559, 0.017, -13.377], [-6.467, -6.581, -13.335], [-8.292, -1.827, -13.362], [-8.889, -7.727, -13.295], [-5.778, -1.075, -13.283], [-5.01, -3.546, -13.26], [-5.14, -11.442, -13.259], [-5.929, -9.054, -13.22], [-1.844, -5.324, -13.129], [-7.531, -4.205, -13.09], [-10.296, -10.576, -13.1], [-3.443, -8.01, -13.076], [-7.423, -0.2, -12.206], [-7.955, -9.881, -11.714], [-4.17, -9.873, -11.52], [-7.933, -6.058, -11.332], [-4.074, -1.883, -11.336], [-3.762, -6.049, -11.294], [-7.951, -2.277, -11.008], [-6.261, -9.94, -9.78], [-9.883, -5.994, -9.707], [-2.03, -2.031, -9.77], [-5.968, -2.033, -9.501], [-6.03, -7.951, -8.563], [-9.986, -8.064, -8.564], [-10.01, -11.885, -8.55], [-6.045, -11.991, -8.501], [-5.935, -4.141, -8.472], [-2.002, -3.99, -8.383], [-3.998, -8.015, -7.176], [-8.011, -8.006, -7.136], [-11.95, -11.987, -7.096], [-8.09, -11.994, -7.074], [-7.903, -3.994, -7.048], [-4.049, -4.024, -6.996], [-7.999, -6.011, -5.653], [-8.001, -1.981, -5.657], [-4.004, -6.045, -5.643], [-4.002, -1.99, -5.642], [-8.009, -9.997, -5.655], [-4.002, -9.994, -5.673], [-6.004, -10.006, -4.245], [-6.004, -6.004, -4.245], [-10.006, -10.006, -4.245], [-2.001, -6.004, -4.245], [-2.001, -2.001, -4.245], [-6.004, -2.001, -4.245], [-6.004, -8.005, -2.83], [-6.004, -4.002, -2.83], [-10.006, -8.005, -2.83], [-2.001, -4.002, -2.83], [-2.001, 0.0, -2.83], [-6.004, 0.0, -2.83], [-4.002, -12.007, -1.415], [-4.002, -8.005, -1.415], [-8.005, -12.007, -1.415], [-8.005, -8.005, -1.415], [-8.005, -4.002, -1.415], [-4.002, -4.002, -1.415], [-4.002, -10.006, 0.0], [-4.002, -6.004, 0.0], [-8.005, -10.006, 0.0], [-8.005, -6.004, 0.0], [-8.005, -2.001, 0.0], [-4.002, -2.001, 0.0], [-6.004, -2.001, 1.415], [-10.006, -10.006, 1.415], [-2.001, -2.001, 1.415], [-6.004, -10.006, 1.415], [-6.004, -6.004, 1.415], [-2.001, -6.004, 1.415], [-6.004, 0.0, 2.83], [-10.006, -8.005, 2.83], [-2.001, 0.0, 2.83], [-6.004, -8.005, 2.83], [-6.004, -4.002, 2.83], [-2.001, -4.002, 2.83], [-4.002, -4.002, 4.245], [-8.005, -12.007, 4.245], [-8.005, -4.002, 4.245], [-4.002, -12.007, 4.245], [-4.002, -8.005, 4.245], [-8.005, -8.005, 4.245], [-3.991, -2.016, 5.672], [-7.993, -10.0, 5.644], [-8.014, -2.002, 5.636], [-4.011, -10.006, 5.627], [-3.997, -5.994, 5.667], [-8.008, -6.011, 5.661], [-10.01, -10.018, 7.049], [-6.024, -2.0, 7.083], [-5.994, -9.99, 7.094], [-6.002, -6.004, 7.11], [-1.974, -1.932, 7.095], [-10.001, -6.072, 7.109], [-6.256, -4.002, 8.467], [-10.146, -12.0, 8.464], [-5.918, -11.994, 8.49], [-10.165, -8.048, 8.486], [-5.864, -8.0, 8.552], [-1.982, -3.998, 8.588], [-8.032, -8.121, 9.414], [-8.044, -11.981, 9.476], [-4.194, -3.822, 9.468], [-7.943, -10.003, 11.07], [-4.223, -1.935, 11.085], [-1.544, -4.458, 11.013], [-8.137, -6.448, 11.283], [-3.925, -5.51, 11.299], [-4.197, -10.739, 11.483], [-5.141, -8.29, 12.082], [-8.207, -2.625, 12.533], [-6.092, -9.945, 13.06], [-2.819, -3.542, 13.127], [-5.826, -1.892, 13.157], [-1.183, -0.332, 13.211], [-3.461, -9.098, 13.205], [-9.141, -8.33, 13.198], [-2.006, -5.928, 13.211], [-5.148, -4.346, 13.257], [-10.691, -11.516, 13.278], [-6.77, -7.453, 13.26], [-7.564, -5.046, 13.298], [-4.374, -6.765, 13.335], [-3.54, -1.097, 13.431], [-8.461, -10.724, 13.458], [-9.193, -4.31, 14.922], [-5.176, -8.354, 14.947], [-7.56, -9.096, 14.945], [-6.768, -3.462, 14.963], [-1.936, -1.917, 14.95], [-4.37, -10.729, 14.964], [-2.748, -7.529, 14.945], [-4.356, -2.739, 14.966], [-7.554, -1.115, 14.98], [-6.732, -11.489, 14.98], [-8.391, -6.707, 14.963], [-5.196, -0.356, 15.014], [-3.547, -5.099, 14.979], [-9.983, -9.903, 15.032], [-5.975, -5.884, 15.015], [-3.578, -9.11, 16.716], [-4.358, -6.72, 16.69], [-10.777, -11.52, 16.731], [-5.957, -1.924, 16.742], [-5.165, -4.312, 16.72], [-8.357, -10.717, 16.746], [-9.167, -8.297, 16.734], [-3.537, -1.125, 16.73], [-2.756, -3.512, 16.737], [-9.968, -5.895, 16.71], [-5.973, -9.909, 16.719], [-6.771, -7.512, 16.701], [-1.16, -0.31, 16.718], [-8.376, -2.722, 16.706], [-7.581, -5.107, 16.701], [-6.756, -11.512, 18.456], [-7.559, -9.105, 18.459], [-1.95, -1.908, 18.457], [-9.16, -4.316, 18.459], [-8.36, -6.709, 18.455], [-7.565, -1.111, 18.453], [-4.369, -10.702, 18.458], [-6.767, -3.526, 18.463], [-5.966, -5.922, 18.447], [-5.168, -8.301, 18.456], [-5.159, -0.309, 18.453], [-9.97, -9.911, 18.454], [-4.363, -2.716, 18.461], [-3.573, -5.128, 18.451], [-2.77, -7.514, 18.45], [-5.957, -1.909, 20.182], [-10.764, -11.513, 20.179], [-5.157, -4.32, 20.192], [-4.355, -6.713, 20.212], [-3.557, -9.104, 20.197], [-2.762, -3.525, 20.17], [-3.554, -1.104, 20.189], [-9.98, -5.924, 20.21], [-9.172, -8.302, 20.208], [-8.366, -10.711, 20.195], [-8.368, -2.714, 20.179], [-1.168, -0.31, 20.189], [-7.573, -5.121, 20.199], [-6.769, -7.515, 20.205], [-5.971, -9.918, 20.198], [-9.18, -4.303, 21.917], [-1.94, -1.917, 21.917], [-8.365, -6.707, 21.953], [-7.551, -9.111, 21.939], [-6.757, -11.52, 21.95], [-5.959, -5.914, 21.916], [-6.782, -3.49, 21.904], [-5.147, -8.34, 21.927], [-4.367, -10.735, 21.929], [-7.57, -1.097, 21.921], [-3.553, -5.101, 21.958], [-4.343, -2.715, 21.904], [-2.775, -7.515, 21.986], [-9.992, -9.925, 21.93], [-5.179, -0.316, 21.918]]}, "structure_relaxed_in_r2scan": {"lattice_angstrom": [[-8.005, 0.0, 0.0], [-4.002, -12.007, 0.0], [-2.549, -5.67, 38.666]], "species": ["V", "V", "Ni", "Ni", "Ni", "Ni", "Ni", "V", "Ni", "Ni", "Ni", "Ni", "Ni", "V", "V", "Be", "V", "V", "Ni", "Ni", "V", "Ni", "Ni", "Ni", "Ni", "V", "Ni", "Ni", "Ni", "Be", "Te", "Te", "Te", "Te", "Te", "Te", "Be", "Be", "Be", "Be", "Te", "Te", "Te", "Te", "Te", "Te", "Be", "Be", "Be", "Be", "Be", "Be", "Te", "Te", "Te", "Te", "Te", "Te", "Be", "Be", "Be", "Be", "Be", "Be", "Te", "Te", "Te", "Te", "Te", "Te", "Be", "Be", "Be", "Be", "Be", "Be", "Te", "Te", "Te", "Te", "Te", "Te", "Be", "Be", "Be", "Be", "Be", "Be", "Te", "Te", "Te", "Te", "Te", "Te", "Be", "Be", "Be", "Be", "Be", "Be", "Te", "Te", "Te", "Te", "Te", "Te", "Be", "Be", "Be", "Be", "Be", "Be", "Te", "Te", "Te", "Te", "Te", "Te", "Be", "Be", "Be", "Te", "Te", "Be", "Te", "Te", "Te", "Be", "Te", "Ni", "V", "Ni", "Ni", "Ni", "V", "V", "Ni", "Ni", "Ni", "Ni", "Ni", "V", "V", "Ni", "V", "Ni", "V", "Ni", "V", "Ni", "Ni", "V", "Ni", "Ni", "Ni", "Ni", "Ni", "V", "Ni", "Ni", "Ni", "Ni", "Ni", "V", "V", "V", "V", "V", "Ni", "Ni", "Ni", "Ni", "Ni", "Ni", "Ni", "Ni", "Ni", "Ni", "V", "V", "V", "V", "V", "Ni", "Ni", "Ni", "Ni", "Ni", "Ni", "Ni", "Ni", "Ni", "Ni", "V", "V", "V", "V", "V", "Ni", "Ni", "Ni", "Ni", "Ni", "Ni", "Ni", "Ni", "Ni", "Ni", "V", "V", "V", "V", "V", "Ni", "Ni", "Ni", "Ni", "Ni"], "cartesian_positions_angstrom": [[-5.018, -7.494, -15.061], [-5.884, -5.034, -15.061], [-6.627, -10.591, -15.031], [-9.017, -11.398, -15.007], [-7.402, -8.24, -15.008], [-4.169, -1.874, -14.956], [-9.84, -9.04, -14.998], [-6.623, -2.662, -14.974], [-9.026, -3.539, -14.935], [-1.848, -1.005, -14.931], [-3.408, -4.314, -14.914], [-2.633, -6.684, -14.959], [-8.229, -5.884, -14.917], [-7.382, -0.152, -14.946], [-4.18, -9.776, -14.909], [-4.266, -5.794, -13.501], [-2.535, -2.715, -13.365], [-3.524, 0.073, -13.377], [-6.455, -6.561, -13.321], [-8.236, -1.819, -13.387], [-8.875, -7.747, -13.282], [-5.749, -1.027, -13.326], [-5.029, -3.527, -13.286], [-5.081, -11.423, -13.276], [-5.928, -9.029, -13.214], [-1.839, -5.37, -13.1], [-7.564, -4.202, -13.052], [-10.33, -10.536, -13.102], [-3.404, -7.995, -13.065], [-7.392, -0.218, -12.193], [-7.994, -9.872, -11.691], [-4.173, -9.84, -11.525], [-7.877, -6.067, -11.318], [-4.169, -1.902, -11.377], [-3.736, -6.105, -11.254], [-8.043, -2.316, -11.024], [-6.308, -9.951, -9.761], [-9.852, -5.995, -9.695], [-2.095, -2.05, -9.788], [-6.006, -2.041, -9.525], [-6.027, -7.963, -8.551], [-9.976, -8.07, -8.559], [-10.036, -11.904, -8.559], [-6.067, -12.003, -8.524], [-5.956, -4.141, -8.48], [-2.026, -3.996, -8.385], [-3.991, -8.014, -7.156], [-8.011, -8.004, -7.113], [-11.969, -12.0, -7.095], [-8.104, -12.006, -7.074], [-7.922, -3.991, -7.042], [-4.066, -4.026, -6.991], [-8.001, -6.009, -5.66], [-8.005, -1.982, -5.663], [-4.007, -6.044, -5.651], [-4.007, -1.992, -5.65], [-8.011, -10.003, -5.667], [-4.004, -10.001, -5.685], [-6.004, -10.006, -4.245], [-6.004, -6.004, -4.245], [-10.006, -10.006, -4.245], [-2.001, -6.004, -4.245], [-2.001, -2.001, -4.245], [-6.004, -2.001, -4.245], [-6.004, -8.005, -2.83], [-6.004, -4.002, -2.83], [-10.006, -8.005, -2.83], [-2.001, -4.002, -2.83], [-2.001, 0.0, -2.83], [-6.004, 0.0, -2.83], [-4.002, -12.007, -1.415], [-4.002, -8.005, -1.415], [-8.005, -12.007, -1.415], [-8.005, -8.005, -1.415], [-8.005, -4.002, -1.415], [-4.002, -4.002, -1.415], [-4.002, -10.006, 0.0], [-4.002, -6.004, 0.0], [-8.005, -10.006, 0.0], [-8.005, -6.004, 0.0], [-8.005, -2.001, 0.0], [-4.002, -2.001, 0.0], [-6.004, -2.001, 1.415], [-10.006, -10.006, 1.415], [-2.001, -2.001, 1.415], [-6.004, -10.006, 1.415], [-6.004, -6.004, 1.415], [-2.001, -6.004, 1.415], [-6.004, 0.0, 2.83], [-10.006, -8.005, 2.83], [-2.001, 0.0, 2.83], [-6.004, -8.005, 2.83], [-6.004, -4.002, 2.83], [-2.001, -4.002, 2.83], [-4.002, -4.002, 4.245], [-8.005, -12.007, 4.245], [-8.005, -4.002, 4.245], [-4.002, -12.007, 4.245], [-4.002, -8.005, 4.245], [-8.005, -8.005, 4.245], [-3.996, -2.015, 5.679], [-7.994, -10.003, 5.654], [-8.005, -2.0, 5.647], [-4.012, -10.008, 5.638], [-3.995, -5.993, 5.669], [-8.006, -6.01, 5.664], [-10.009, -10.014, 7.038], [-6.015, -2.001, 7.08], [-5.995, -9.991, 7.087], [-6.0, -6.004, 7.085], [-1.976, -1.928, 7.072], [-9.997, -6.077, 7.092], [-6.242, -4.007, 8.465], [-10.144, -11.992, 8.473], [-5.912, -12.001, 8.497], [-10.167, -8.048, 8.482], [-5.86, -7.996, 8.544], [-1.956, -4.004, 8.599], [-8.028, -8.138, 9.37], [-8.036, -11.971, 9.472], [-4.17, -3.817, 9.432], [-7.946, -10.008, 11.053], [-4.231, -1.941, 11.069], [-1.529, -4.467, 11.02], [-8.152, -6.499, 11.29], [-3.898, -5.487, 11.312], [-4.203, -10.741, 11.488], [-5.163, -8.303, 12.114], [-8.18, -2.615, 12.541], [-6.14, -9.994, 13.027], [-2.852, -3.471, 13.14], [-5.784, -1.88, 13.127], [-1.173, -0.342, 13.225], [-3.469, -9.106, 13.221], [-9.122, -8.371, 13.186], [-1.972, -5.93, 13.224], [-5.143, -4.364, 13.254], [-10.705, -11.536, 13.284], [-6.774, -7.433, 13.268], [-7.591, -5.042, 13.261], [-4.346, -6.757, 13.305], [-3.535, -1.036, 13.376], [-8.49, -10.747, 13.434], [-9.184, -4.288, 14.908], [-5.183, -8.348, 14.932], [-7.558, -9.078, 14.939], [-6.762, -3.472, 14.963], [-1.941, -1.912, 14.946], [-4.388, -10.737, 14.98], [-2.746, -7.514, 14.933], [-4.358, -2.746, 14.964], [-7.541, -1.137, 14.982], [-6.748, -11.486, 14.991], [-8.399, -6.69, 14.96], [-5.19, -0.368, 15.023], [-3.544, -5.098, 14.968], [-9.992, -9.895, 15.029], [-5.973, -5.884, 14.997], [-3.582, -9.104, 16.716], [-4.349, -6.716, 16.683], [-10.778, -11.516, 16.73], [-5.955, -1.931, 16.749], [-5.151, -4.308, 16.716], [-8.36, -10.715, 16.734], [-9.18, -8.282, 16.724], [-3.532, -1.14, 16.727], [-2.747, -3.518, 16.734], [-9.969, -5.878, 16.702], [-5.975, -9.903, 16.723], [-6.78, -7.516, 16.697], [-1.161, -0.306, 16.722], [-8.383, -2.722, 16.718], [-7.589, -5.107, 16.69], [-6.756, -11.504, 18.453], [-7.56, -9.096, 18.452], [-1.952, -1.909, 18.47], [-9.154, -4.32, 18.473], [-8.357, -6.702, 18.454], [-7.565, -1.119, 18.457], [-4.368, -10.692, 18.459], [-6.764, -3.541, 18.46], [-5.971, -5.919, 18.452], [-5.172, -8.281, 18.461], [-5.158, -0.306, 18.45], [-9.97, -9.899, 18.442], [-4.365, -2.722, 18.47], [-3.576, -5.133, 18.455], [-2.771, -7.508, 18.451], [-5.957, -1.909, 20.181], [-10.76, -11.504, 20.168], [-5.154, -4.323, 20.205], [-4.35, -6.711, 20.223], [-3.551, -9.099, 20.195], [-2.766, -3.538, 20.182], [-3.562, -1.096, 20.188], [-9.974, -5.936, 20.226], [-9.166, -8.304, 20.218], [-8.364, -10.688, 20.19], [-8.369, -2.716, 20.181], [-1.168, -0.308, 20.179], [-7.577, -5.123, 20.219], [-6.776, -7.511, 20.217], [-5.974, -9.908, 20.194], [-9.171, -4.294, 21.933], [-1.941, -1.919, 21.907], [-8.358, -6.702, 21.989], [-7.544, -9.11, 21.964], [-6.749, -11.513, 21.931], [-5.952, -5.926, 21.945], [-6.775, -3.482, 21.909], [-5.141, -8.35, 21.952], [-4.365, -10.728, 21.934], [-7.574, -1.084, 21.912], [-3.555, -5.094, 21.975], [-4.347, -2.71, 21.909], [-2.78, -7.51, 22.003], [-10.002, -9.922, 21.932], [-5.19, -0.314, 21.911]]}}], "notes_on_the_results": {"notes": ["in cells 1, 2, 3 and 4 the two interfaces together are rich in the semiconductor's anions, as the search could choose among a face's endings and add atoms; a real contact with fewer to draw on could have another barrier", "at hole barriers under 0.00 eV the Fermi level is inside r²SCAN's own valence band, whose holes may hold the barrier up", "the search could add or remove atoms at the chemical potentials given, as if from a reservoir, and the interface energy includes what that gained; had the two crystals been their only source, with pure elements left over, the same cells would give 1.94 J/m², or less if those elements reacted in turn"]}, "run_times": ["structure search with the learned potential PET-MAD, 8 runs (136 to 232 atoms): 680 to 1,418 s each on 16 vCPUs (AMD EPYC, Intel Xeon).", "r²SCAN relaxation in our DFT code, 3 runs (217 to 219 atoms): 210 to 638 s each on 60 vCPUs (AMD EPYC, Intel Xeon).", "r²SCAN single point in our DFT code (217 atoms): 1,327 s on 60 vCPUs (Intel Xeon).", "r²SCAN single point in our DFT code, 3 runs (186 to 219 atoms): 219 to 472 s each on 60 vCPUs (AMD EPYC, Intel Xeon).", "r²SCAN relaxation in our DFT code (186 atoms): 541 s on 16 vCPUs (Intel Xeon)."]}